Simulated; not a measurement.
{"formula": "HfV5Ga6", "space_group": "Cmmm", "property": "relaxed structure and formation energy", "method": {"name": "r²SCAN", "program": "dft", "known_error": "On magnetic metals in our tests, it missed measured formation enthalpies by 0.08 eV per atom and volumes by 2% on average. Its competing phases and elements may have used any of our builds. Put on one zero, their energies agreed within 0.13 meV per atom in nine of ten, but about one magnetic run in fifty ended in another state."}, "notes": ["A learned potential took the relaxation's first steps, and DFT finished it. No distortion of lower symmetry was looked for, except any that an order of spins or orbitals brings, so the crystal may be unstable against one.", "The values with spin–orbit coupling rest on a further run, with no atom moved and the spins started along c. All the others leave it out.", "The hull is built from a list of measured and predicted phases of these elements, in the same method. Most of those were relaxed by a learned potential and then loosely by DFT, which in a few left the potential's cell as it was.", "In our tests the cohesive energies of 22 transition metals missed by 0.4 eV per atom on average, and a compound carries its elements' errors in proportion.", "The states at the Fermi level are averaged over about 0.1 eV.", "A label such as V1 counts that element's sites, in the structure's order.", "The formation energy is relative to hcp Hf, bcc V and α-Ga.", "Our list of phases has no other structure of this formula, so none was compared.", "r²SCAN's large moments on V made several metals' volumes over 5% too large in our tests."], "caution": "Some of these results are doubtful; see the notes after them.", "values": {"formation_energy_eV_per_atom": -0.311, "energy_above_hull_meV_per_atom": 67, "cohesive_energy_eV_per_atom": 4.21, "band_gap_eV": 0.0, "states_at_fermi_level_per_eV_per_atom": 0.4, "unenhanced_sommerfeld_coefficient_mJ_per_K2_per_mol_of_atoms": 0.95, "density_g_per_cm3": 7.87, "volume_Å3_per_atom": 14.97, "magnetic_order": "antiferromagnetic", "kind_of_order_is_decided_in_this_method": true, "net_moment_μB_per_formula_unit": 0.0, "formation_energy_with_spin_orbit_eV_per_atom": -0.312, "band_gap_with_spin_orbit_eV": 0.0, "states_at_fermi_level_with_spin_orbit_per_eV_per_atom": 0.4, "dimensions_of_bonding": 3, "is_polar": false, "nearest_neighbours_Å": {"V–V": 2.57, "V–Ga": 2.68, "Hf–Ga": 2.8}, "neighbours": {"Hf": "8 Ga (4 at 2.80 and 4 at 2.82 Å) and 4 V at 2.86 Å [cuboctahedron]", "V1": "8 Ga (4 at 2.73 and 4 at 2.75 Å) and 4 V at 2.78 Å [cuboctahedron]", "V2": "2 V at 2.57 Å, 8 Ga (2 at 2.68, 4 at 2.82 and 2 at 2.89 Å) and 2 Hf at 2.86 Å [cuboctahedron]", "V3": "8 Ga (2 at 2.69 and 6 at 2.75 Å) and 4 V (2 at 2.72 and 2 at 2.78 Å) [cuboctahedron]", "Ga1": "6 V (4 at 2.75 and 2 at 2.89 Å), 4 Ga at 2.77 Å and 2 Hf at 2.82 Å [cuboctahedron]", "Ga2": "7 V at 2.68 to 2.82 Å, 4 Ga (2 at 2.74 and 2 at 2.77 Å) and 1 Hf at 2.80 Å [cuboctahedron]"}, "shortest_distances_of_other_pairs_Å": {"Hf–Hf": 3.95}, "lowest_mixture_of_other_formulas": [{"formula": "HfV2Ga4", "space_group": "I4/mmm", "share_of_atoms": 0.583, "formation_energy_eV_per_atom": -0.441, "structure_is_from": "the Materials Project"}, {"formula": "VGa", "space_group": "P4/mmm", "share_of_atoms": 0.25, "formation_energy_eV_per_atom": -0.301, "structure_is_by_analogy": true}, {"formula": "V3Ga", "space_group": "Fm-3m", "share_of_atoms": 0.167, "formation_energy_eV_per_atom": -0.278, "structure_is_from": "our own calculations"}], "energy_above_that_mixture_meV_per_atom": 67}, "structure": {"cell": {"a": 3.946, "b": 11.576, "c": 7.865}, "sites": [["Hf", "2a", 0, 0, 0], ["V", "2d", 0, 0, 0.5], ["V", "4i", 0, 0.3211, 0], ["V", "4j", 0, 0.3306, 0.5], ["Ga", "4l", 0, 0.5, 0.2555], ["Ga", "8n", 0, 0.1678, 0.256]], "relaxed_in": "r²SCAN", "before_relaxation": {"source": "a calculated one from the Alexandria database", "space_group": "Cmmm", "cell": {"a": 3.842, "b": 11.418, "c": 8.079}, "sites": [["Hf", "2a", 0, 0, 0], ["V", "2d", 0, 0, 0.5], ["V", "4i", 0, 0.3209, 0], ["V", "4j", 0, 0.3306, 0.5], ["Ga", "4l", 0, 0.5, 0.2589], ["Ga", "8n", 0, 0.1689, 0.2578]]}}, "notes_on_the_results": {"notes": ["Only some starts reach its moments, and DFT often gives such a metal moments that the real one lacks, so this one's may not be real."]}, "run_times": {"relaxation_and_ground_state": ["The learned potential PET-OMat, first guess at the structure, which DFT may not use (12 atoms): 10 s on 4 vCPUs (AMD EPYC).", "r²SCAN single point, 14 runs (12 atoms): from 20 s (216 k-points, light settings) to 93 s (162 k-points, spin-polarised, light settings) on 4 vCPUs (Intel Xeon), summing to 10 min.", "r²SCAN single point, 14 runs: from 18 s (12 atoms, 540 k-points) to 74 s (24 atoms, 108 k-points, spin-polarised, light settings) on 16 vCPUs, summing to 9.5 min.", "r²SCAN relaxation, 5 runs: from 16 s (12 atoms, 240 k-points, 5 steps) to 61 s (24 atoms, 120 k-points, spin-polarised, 6 steps) on 16 vCPUs, summing to 2.3 min.", "r²SCAN single point, 2 runs (12 atoms, spin-polarised, light settings): 54 s (240 k-points) and 2.6 min (162 k-points) on 16 vCPUs.", "r²SCAN single point (12 atoms, 48 k-points, spin-polarised): 8.6 min on 4 vCPUs (Intel Xeon).", "r²SCAN single point with band energies (24 atoms, 270 k-points, bands at 120 k-points, spin-polarised): 44 s on 16 vCPUs (AMD EPYC).", "r²SCAN single point with density of states (24 atoms, 72 k-points, 576-point k-mesh for the density of states, spin-polarised): 62 s on 16 vCPUs (Intel Xeon).", "r²SCAN+SOC single point with density of states (24 atoms, 72 k-points, 576-point k-mesh for the density of states): 6.4 min on 16 vCPUs (Intel Xeon).", "Together these used 7.5 vCPU-hours."]}}